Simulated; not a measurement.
{"formula": "C12H13CuN3O8", "space_group": "P-1", "property": "band gap", "method": {"name": "HSE06, without phonons or spin–orbit coupling", "program": "dft", "known_error": "In our tests on nine magnetic oxides of copper, HSE06's gap was always wider than the measured one, by 1.4 eV on average."}, "notes": ["HSE06's band edges were sought on its k-mesh, at points where the ground state's bands lie at or near their edges, and where its own levels pointed to a narrower gap. So a place that symmetry doesn't fix is usually taken from those bands, and is only rough.", "Excitations within a partly filled d shell can absorb light far below this gap.", "Coordinates of k are in the reciprocal axes of the conventional cell.", "The remaining notes are on the crystal's structure and ground state.", "r²SCAN binds monovalent Cu in oxides too weakly against divalent Cu and the metal, by about 0.1 eV for each Cu atom in our test against measurement. So it makes Cu₂O unstable against CuO and Cu, though the real one is stable.", "r²SCAN+rVV10 can choose the wrong magnetic order, or give one to a crystal that really has none."], "caution": "The crystal's structure or ground state is in some doubt; see the notes after the results.", "values": {"band_gap_eV": 3.65, "gap_type": "direct", "valence_top_at": "near k = (0.33, 0.25, −0.5)", "conduction_bottom_at": "near k = (0.33, 0.25, −0.5)", "least_direct_gap_eV": 3.65, "sizes_of_the_largest_moments_within_atomic_spheres_μB": {"Cu": 0.77}}, "structure": {"cell": {"a": 6.885, "b": 8.917, "c": 12.181, "alpha": 98.3, "beta": 105.7, "gamma": 103.42}, "sites": [["N", "2i", 0.0625, 0.2123, 0.0301], ["N", "2i", 0.2032, 0.1463, 0.599], ["N", "2i", 0.324, 0.0592, 0.6454], ["H", "2i", 0.0533, 0.5901, 0.1046], ["H", "2i", 0.0695, 0.0533, 0.2581], ["H", "2i", 0.1084, 0.523, 0.4198], ["H", "2i", 0.1371, 0.5293, 0.7698], ["H", "2i", 0.2067, 0.4453, 0.327], ["H", "2i", 0.2756, 0.8386, 0.8401], ["H", "2i", 0.3096, 0.7513, 0.7094], ["H", "2i", 0.3797, 0.6937, 0.1127], ["H", "2i", 0.4257, 0.1807, 0.0105], ["H", "2i", 0.4705, 0.0739, 0.6364], ["H", "2i", 0.4549, 0.7561, 0.4939], ["H", "2i", 0.5094, 0.9165, 0.8055], ["H", "2i", 0.5012, 0.3541, 0.4128], ["Cu", "2i", 0.2013, 0.2991, 0.4992], ["C", "2i", 0.0304, 0.1097, 0.6318], ["C", "2i", 0.0418, 0.9976, 0.7005], ["C", "2i", 0.0929, 0.3866, 0.893], ["C", "2i", 0.1242, 0.8054, 0.411], ["C", "2i", 0.1772, 0.2886, 0.959], ["C", "2i", 0.2001, 0.4535, 0.8228], ["C", "2i", 0.2345, 0.9687, 0.7087], ["C", "2i", 0.3393, 0.8635, 0.7698], ["C", "2i", 0.366, 0.2584, 0.9584], ["C", "2i", 0.3896, 0.4242, 0.82], ["C", "2i", 0.4729, 0.3282, 0.8891], ["C", "2i", 0.5021, 0.4917, 0.7406], ["O", "2i", 0.0667, 0.7035, 0.4694], ["O", "2i", 0.1135, 0.7726, 0.9787], ["O", "2i", 0.1279, 0.4232, 0.3854], ["O", "2i", 0.1464, 0.1359, 0.0944], ["O", "2i", 0.2966, 0.8303, 0.3926], ["O", "2i", 0.3023, 0.4837, 0.2304], ["O", "2i", 0.3897, 0.5171, 0.6472], ["O", "2i", 0.4337, 0.2666, 0.4461]], "relaxed_in": "r²SCAN+rVV10", "starting_structure": "a measured one from the Crystallography Open Database"}, "ground_state": {"method": "r²SCAN+rVV10", "program": "dft", "energy_above_hull_meV_per_atom": 275, "band_gap_eV": 1.91, "magnetic_order": "antiferromagnetic", "kind_of_order_is_decided_in_this_method": false}, "notes_on_the_results": {"notes": ["The remaining notes are on the crystal's structure and ground state.", "Its volume ends 7% smaller than in the measured structure from which it began. The calculation leaves out thermal and zero-point expansion.", "The magnetic order is undecided, since the lowest states are too close to rank with confidence.", "The gap depends on the order: in r²SCAN+rVV10 and on the same k-points, another state, with a net moment of 1.0 μB per formula unit, has a gap that is 0.08 eV narrower."]}, "run_times": {"this_property": ["HSE06 single point with band energies (74 atoms, 12 k-points, bands at 6 k-points, spin-polarised): 2.6 min on 32 vCPUs (Intel Xeon)."]}}